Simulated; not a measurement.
{"formula": "RhGe", "space_group": "Pnma", "property": "relaxed structure and ground state", "method": {"name": "B3LYP", "program": "dft", "in_general": "The crystal is relaxed with density functional theory in a plane-wave PAW code, using B3LYP, a hybrid functional that was fitted to molecules, with a fifth of exact exchange, with spin. DFT starts from a learned potential's guess (PET-MAD or PET-OMat) where that lies near the starting structure, and from the starting structure too where the guess goes far. A few collinear magnetic orders are tried wherever a moment survives, and the relaxation keeps the starting symmetry unless such an order lowers it. All this is at 0 K, for perfectly ordered crystals, without zero-point energy, spin–orbit coupling, a Hubbard U or long-range dispersion forces. Here r²SCAN relaxes each crystal first and searches its magnetic orders. B3LYP then relaxes it again on a coarser k-mesh, and its energy is corrected to the usual mesh by the change that r²SCAN shows between the two. In HSE06, where we tested it, that leaves an error of about 2 meV per atom in an insulator, and up to 20 in a metal. Where both functionals give a crystal no moments and a gap of over 0.15 eV, and r²SCAN shows that the coarser mesh displaces its structure, that is corrected in the same way."}, "notes": ["B3LYP began from r²SCAN's result, and ran on a coarser k-mesh. Its energy is corrected to the usual mesh by the change that r²SCAN shows between the two, which in a metal leaves it uncertain by 5 to 20 meV per atom."], "values": {"volume_Å3_per_atom": 15.78, "density_g_per_cm3": 9.23, "formation_energy_eV_per_atom": -0.611, "band_gap_eV": 0.0, "magnetic_order": "none"}, "structure": {"cell": {"a": 5.702, "b": 3.424, "c": 6.468}, "sites": [["Rh", "4c", 0.0017, 0.25, 0.2092], ["Ge", "4c", 0.1974, 0.25, 0.5686]], "relaxed_in": "B3LYP", "starting_structure": "a measured one from the Crystallography Open Database", "before_relaxation": {"space_group": "Pnma", "cell": {"a": 5.7, "b": 3.25, "c": 6.48}, "sites": [["Rh", "4c", 0.007, 0.25, 0.202], ["Ge", "4c", 0.191, 0.25, 0.564]]}}, "measured": ["Measured at an unlisted temperature: a = 5.700 Å, b = 3.250 Å and c = 6.480 Å (Wyckoff, Crystal Structures, volume 1, 1963; COD 9008941). The relaxed volume is 5.2% larger. In the measured cell, the relaxed fractional coordinates put every atom within 0.06 Å of its measured place."], "notes_on_the_results": {"notes": ["Relaxed RhGe: space group Pnma, 8 atoms in the primitive cell, 15.78 Å³ per atom, 9.23 g/cm³", "Neighbours: Rh has 6 Ge at 2.50 to 2.59 Å and 2 Rh at 2.90 Å. Ge has 6 Rh at 2.50 to 2.59 Å and 2 Ge at 2.96 Å.", "Formation energy: −0.611 eV per atom, from fcc Rh (space group Fm-3m) and Ge (space group Fd-3m).", "Magnetism: no moments. No lower state with moments came from a search in r²SCAN, or from a start with high spins in B3LYP.", "r²SCAN had relaxed the crystal to 15.11 Å³ per atom.", "Band gap (B3LYP): none, so it is a metal."]}, "run_times": {"this_calculation": ["r²SCAN single point, 7 runs (8 atoms): from 7 s (756 k-points) to 12 s (270 k-points, light settings) on 4 vCPUs, summing to 65 s.", "r²SCAN relaxation (8 atoms, 320 k-points, 6 steps): 14 s on 4 vCPUs (Intel Xeon 6975P-C).", "B3LYP single point, 3 runs (8 atoms, 108 k-points): from 47 s to 6.0 min (spin-polarised) on 16 vCPUs, summing to 8.2 min.", "B3LYP relaxation (8 atoms, 108 k-points, 6 steps): 5.5 min on 16 vCPUs (Intel Xeon).", "Together these used 3.8 vCPU-hours."]}}